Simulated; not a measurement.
{"formula": "Ba", "space_group": "Im-3m", "property": "the elastic constants, and the bulk, shear and Young's moduli, in a hybrid", "method": {"name": "small strains in a hybrid, starting from the crystal as relaxed in r²SCAN0", "program": "dft", "run_in": "r²SCAN0", "as_run": ["The DFT code strained the relaxed crystal in r²SCAN0. Its stresses are corrected for a coarse k-mesh by runs of r²SCAN. r²SCAN has next to no gap there, so that correction is rough. With unscreened exchange a metal's shear constants may be further off."], "in_general": "The crystal is strained slightly along each independent direction, in the hybrid that relaxed it and its own magnetic order. Each cell's atoms are relaxed on a coarse k-mesh, and r²SCAN's change of stress on a fine one corrects for that, except in a magnetic or correlated insulator, or where a strain nearly closes r²SCAN's gap. The moduli are Hill's means at 0 K. The DFT code relaxes the crystal and each strained cell's atoms, and gives the stresses. Our own scripts combine them and fit the constants."}, "caution": "Some of these results are doubtful; see the notes after them.", "values": {"bulk_modulus_in_GPa": 9, "shear_modulus_in_GPa": 6, "Young's_modulus_in_GPa": 14}, "structure": {"cell": {"a": 5.139}, "sites": [["Ba", "2a", 0, 0, 0]], "relaxed_in": "r²SCAN0", "starting_structure": "a measured one from the Crystallography Open Database"}, "notes_on_the_results": {"notes": ["The DFT code strained the relaxed crystal in r²SCAN0. Its stresses are corrected for a coarse k-mesh by runs of r²SCAN. r²SCAN has next to no gap there, so that correction is rough. With unscreened exchange a metal's shear constants may be further off.", "Elastic constants in GPa (atoms relaxed under strains of about 2%): C₁₁ = 12.0, C₁₂ = 7.4, C₄₄ = 9.8.", "A polycrystal, by Hill's mean: bulk modulus 9.0 GPa, shear modulus 5.5 GPa, Young's modulus 13.7 GPa, Poisson's ratio 0.24. The crystal is so anisotropic that the mean is only a rough guide, since Reuss's and Voigt's bounds put the shear modulus between 4.2 and 6.8 GPa.", "With 1,000 k-points on the coarse mesh in place of 729, the bulk and shear moduli are 8.3 and 5.6 GPa, and single strains' stiffnesses move by up to 33%.", "Held at the hybrid's lattice and not its own, and with its atoms relaxed, r²SCAN gives a bulk modulus of 7.5 GPa and a shear modulus of 5.5 GPa."], "on_the_method": {"caveats": ["With 1,000 k-points on the coarse mesh in place of 729, the bulk and shear moduli are 8.3 and 5.6 GPa, and single strains' stiffnesses move by up to 33%."]}}, "run_times": {"this_calculation": ["r²SCAN relaxation in a fixed cell for the elastic constants (1 atom, 18×18×18 k-mesh, 1 step): 4 s on 4 vCPUs (AMD EPYC).", "r²SCAN relaxation in a fixed cell for the elastic constants, 2 runs (1 atom, 18×18×18 k-mesh, 1 step): 5 s each on 16 vCPUs (AMD EPYC).", "r²SCAN0 relaxation in a fixed cell for the elastic constants, 2 runs (1 atom, 9×9×9 k-mesh, 1 step): 62 to 68 s each on 16 vCPUs (Intel Xeon).", "r²SCAN single point for the elastic constants, 6 runs (1 atom): from 2 s (9×9×9 k-mesh) to 8 s (18×18×18 k-mesh) on 4 vCPUs (AMD EPYC), summing to 24 s.", "r²SCAN0 single point for the elastic constants, 2 runs (1 atom, 10×10×10 k-mesh): 28 to 48 s each on 16 vCPUs (AMD EPYC).", "Together these used 59 vCPU-minutes."]}}